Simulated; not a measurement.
{"formula": "NbMnRuZn", "space_group": "F-43m", "property": "orbital make-up of the electronic states", "method": {"name": "r²SCAN, with Löwdin's projections of the states", "program": "our DFT code", "known_error": "In our tests on 61 crystals, our DFT code and VASP agreed within 0.05 eV on a centre and 1 point on a share nine times in ten, but another choice of orbitals often changes a share by 10 to 60% of itself, and typically moves a centre by 0.1 eV, or by 0.3 for an early metal's d and 0.7 for a metal's p."}, "notes": ["Our DFT code projects the states on free atoms' orbitals, made orthogonal by Löwdin's method, and our own script averages over energy, so counts and shares are approximate.", "A shell's centre is the mean energy of the middle 80% of its filled states, over all its element's atoms, and its marks are the means around their 10% and 90% points. Its count includes its share of the bonds, so a formally empty shell has one too.", "In our tests against measurement (in arXiv:1505.05245 and arXiv:2007.11150), r²SCAN put the d states of Zn and Cd 1.6 to 3.2 eV too high.", "Energies are from the Fermi level, and states are counted down to −12 eV, or −17 for Nb 4d and Zn 3d. A shell may have gaps between its marks, so its centre is a mean and needn't be a level. Weight in a distant band can pull a mark far out, and the centre too.", "Densities of states are of both spins, and are converged to about 5%, except beside narrow peaks and in dips. Those at the Fermi level are averaged over about 0.1 eV, so beside a steep edge they take in its tail.", "The rest of the states lies in shells that aren't named, such as most elements' outer s, or in no orbital, as between the atoms. Most metals' empty p shells aren't projected on, so their neighbours' counts and shares take in part of that weight.", "The remaining notes are on the crystal's structure and ground state.", "r²SCAN can give a metal moments that are too large, or that the real one lacks, and can choose the wrong order."], "caution": "The crystal's structure or ground state is in some doubt; see the notes after the results.", "structure": {"cell": {"a": 6.158}, "sites": [["Nb", "4a", 0, 0, 0], ["Mn", "4c", 0.25, 0.25, 0.25], ["Ru", "4d", 0.75, 0.75, 0.75], ["Zn", "4b", 0.5, 0.5, 0.5]], "relaxed_in": "r²SCAN", "starting_structure": "a calculated one from the Open Quantum Materials Database"}, "values": {"filled_shells": {"Nb 4d": {"electrons_per_atom": 4.5, "centre_eV": -2.65, "lower_mark_eV": -5.2, "upper_mark_eV": -0.6}, "Mn 3d": {"electrons_per_atom": 5.6, "centre_eV": -3.02, "lower_mark_eV": -4.4, "upper_mark_eV": -1.0}, "Ru 4d": {"electrons_per_atom": 7.5, "centre_eV": -2.63, "lower_mark_eV": -4.7, "upper_mark_eV": -1.3}, "Zn 3d": {"electrons_per_atom": 9.9, "centre_eV": -7.24, "lower_mark_eV": -7.4, "upper_mark_eV": -6.8}}, "states_at_the_fermi_level_per_eV_per_atom": 0.59, "mean_states_per_eV_per_atom_in_ranges_from_the_fermi_level": {"−1.5 to 0 eV": 0.6, "−0.3 to 0 eV": 0.62, "0 to 0.3 eV": 0.6, "0 to 1.5 eV": 0.69}, "shares_at_the_fermi_level_percent": {"Nb 4d": 34, "Mn 3d": 32, "Ru 4d": 23, "the rest": 11}, "states_at_the_fermi_level_per_eV_per_atom_of_its_element": {"Nb 4d": 0.81, "Mn 3d": 0.74, "Ru 4d": 0.53, "Zn 3d": 0.011}}, "ground_state": {"method": "r²SCAN", "program": "our DFT code", "energy_above_hull_meV_per_atom": 51, "magnetic_order": "antiferromagnetic"}, "notes_on_the_results": {"notes": ["Within 1.5 eV of the Fermi level the density of states, per eV and atom and averaged over about 0.1 eV, is highest (1.24) at +1.00 eV. It stays above half of that from +0.58 to +1.28 eV. Within 1.5 eV of the Fermi level it is lowest (0.24) at −0.55 eV.", "The remaining notes are on the crystal's structure and ground state.", "In its magnetic order, a distortion strains the crystal by up to 0.5% and shifts atoms by up to 0.02 Å, which is averaged out in the structure that is given."]}, "run_times": {"this_property": ["Our DFT code, r²SCAN single point with density of states (8 atoms, 10×10×10 k-mesh, 18×18×18 k-mesh for the density of states, spin-polarised): 73 s on 16 vCPUs (Intel Xeon)."]}}